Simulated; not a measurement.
{"formula": "Ca3Pd3Ge", "space_group": "Cmcm", "property": "optical response and colour of a metal", "method": {"name": "r²SCAN", "program": "dft", "known_error": "In our tests on 21 metals, its reflectance near 633 nm missed the measured one by 4 percentage points in the median, but by 19 to 28 in copper, TiN and AuAl₂, and in an earlier test by 38 in VN."}, "notes": ["The spectrum is that of independent particles, without local fields or spin–orbit coupling. The free electrons' damping isn't calculated, but taken as 0.1 eV. The transitions between bands are smeared by 0.1 eV, and their lifetimes, which would smooth peaks and dips, are left out.", "A reflectance is a flat surface's at normal incidence, and the colour is that of its mirror reflection in daylight. They and ε are means over polarisations. The film is free-standing and has that mean ε, and the sunlight is AM1.5G. The sphere is far smaller than the wavelength, and a value for a range is a mean over photon energy.", "The lowest plasmon is taken as the first energy at which ε₁ rises through zero with an ε₂ under 2, or under 5 if that zero is sharp. The strongest peak of energy loss can lie far higher. Over 8 eV ε₁ often grazes zero, so the plasmon can be many eV wide, and another zero could have counted. Its energy hasn't been tested against measurement."], "structure": {"cell": {"a": 4.174, "b": 10.629, "c": 13.948}, "sites": [["Ca", "4c", 0, 0.0055, 0.25], ["Ca", "8f", 0, 0.2859, 0.103], ["Pd", "4c", 0, 0.7133, 0.25], ["Pd", "8f", 0, 0.4276, 0.5868], ["Ge", "4a", 0, 0, 0]], "relaxed_in": "r²SCAN", "starting_structure": "a calculated one from the Alexandria database"}, "values": {"unscreened_plasma_energy_of_free_electrons_eV": 3.2, "least_unscreened_plasma_energy_over_polarisations_eV": 2.14, "polarisation_of_plasmon_and_onset": "along a", "lowest_plasmon_eV": 10.86, "interband_onset_eV": null, "reflectance_percent": {"450 nm": 46, "550 nm": 48, "633 nm": 58, "650 nm": 60}, "permittivity_at_633_nm": {"ε1": -6.2, "ε2": 9.4}, "interband_ε2": {"0.5 eV": 84, "0.75 eV": 52, "1 eV": 32, "1.25 eV": 22, "1.5 eV": 17, "2 eV": 8.9, "3 eV": 6.9, "5 eV": 4.7}, "plasmonic_quality_−ε1/ε2_at_633_nm": 0.66, "colour_CIELAB": {"L*": 76, "a*": 5, "b*": 4, "C*": 6}, "sunlight_absorbed_by_an_opaque_piece_percent": 39, "daylight_through_a_10_nm_film_percent": 43, "width_of_hyperbolic_range_eV": 0.0, "absorption_of_a_small_sphere_in_water_um2_per_um3": {"400 to 700 nm": 30, "700 to 1350 nm": 5.9}, "mean_interband_ε2_from_800_to_2500_nm": 37}, "ground_state": {"method": "r²SCAN", "program": "dft", "energy_above_hull_meV_per_atom": 55, "magnetic_order": "none"}, "notes_on_the_results": {"notes": ["The free electrons' plasma energy is 3.20 eV (3.8 along a, 2.1 along b and 3.4 along c). The plasmon is given for light polarised along a, where the crystal conducts best. That polarisation's ε₁ first rises through zero at 4.47 eV, but with an ε₂ of 4.8 that is too damped to count as a plasmon. With such a loss a zero counts only if its width is under a fifth of its energy, and this one's width is more than that energy. The lowest zero that is sharp, or has little loss, is the plasmon at 10.86 eV.", "For light polarised along a, the ε₂ of the transitions between bands is already over 1 at 0.3 eV, the lowest energy that is looked at, so no onset is given. A clear window, in which it stays under 1 just above the plasmon, is looked for only where the plasmon lies under 5 eV.", "At 633 nm, depending on the polarisation, it reflects 63% along a, 54% along b and 58% along c, a contrast of 10 points by the unrounded values.", "The absorption of a small sphere of it in water has no strong, clear peak between 0.5 and 5 eV, but rises to 92 μm² per μm³ by 5 eV. The sphere's plasmon needs ε₁ near −3.5 and a small ε₂.", "From 2.34 eV to 4.77 eV, ε₁ is negative for one polarisation and positive for another, and that is the widest of several such stretches. But to count as hyperbolic it has to be larger in size than ε₂ in both, and no such range is 0.05 eV wide. Within that stretch it comes nearest at 3.48 eV, where ε is −2.0 + 5.5i along a, 1.5 + 7.0i along b and −1.7 + 7.1i along c."]}, "run_times": {"this_property": ["r²SCAN single point with independent-particle optics (14 atoms, 192 k-points, 248 bands, k·p interpolation between the k-points): 5.0 min on 4 vCPUs (Intel Xeon)."]}}